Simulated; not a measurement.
{"formula": "K2CrBr6", "space_group": "Fm-3m", "property": "magnetic ground state among collinear orders", "method": {"name": "r²SCAN+U+rVV10 (U = 1 eV on Cr)", "program": "dft", "known_error": "On oxides and halides with a U in our tests, it told rightly whether a magnet has a net moment or is an antiferromagnet in 158 of 184, missed measured ordered moments by 0.3 μB on average, and gave an order to 10 of 11 that really have none. Its competing phases and elements may have used any of our builds. Put on one zero, their energies agreed within 0.13 meV per atom in nine of ten, but about one magnetic run in fifty ended in another state."}, "notes": ["The moments are spins alone, and a site's is that within a sphere whose radius is about 0.4 of its atom's shortest bond."], "caution": "Some of these results are doubtful; see the notes after them.", "structure": {"cell": {"a": 10.16}, "sites": [["K", "8c", 0.25, 0.25, 0.25], ["Cr", "4a", 0, 0, 0], ["Br", "24e", 0.2452, 0, 0]], "relaxed_in": "r²SCAN+U+rVV10 (U = 1 eV on Cr)", "starting_structure": "a calculated one from the Alexandria database"}, "values": {"magnetic_order": "antiferromagnetic", "kind_of_order_is_decided_in_this_method": false, "net_moment_μB_per_formula_unit": 0.0, "site_moments_μB": {"Cr": [2.87, -2.87]}, "list_of_orders": [{"order": "parallel spins", "energy_meV_per_magnetic_atom": 0}, {"order": "the ground state's order (spins opposed in 2/3 of the Cr–Cr pairs at 7.18 Å)", "energy_meV_per_magnetic_atom": 5.4}, {"order": "spins opposed in half of the Cr–Cr pairs at 7.18 Å", "energy_meV_per_magnetic_atom": 7.6}, {"order": "no moments", "energy_meV_per_magnetic_atom": 2430}]}, "ground_state": {"method": "r²SCAN+U+rVV10", "program": "dft", "energy_above_hull_meV_per_atom": 57}, "notes_on_the_results": {"notes": ["By their coarse meshes of k-points, the list's energies can be several meV off.", "The magnetic order is undecided, since the lowest states are too close to rank with confidence. One of them has a net moment of 3.1 μB per formula unit, and the values are for another. Spins are opposed in 2/3 of the Cr–Cr pairs at 7.18 Å and in none at 10.16 Å. The spins form alternating (100) layers, 5.1 Å apart. With its spins parallel, the net moment is 3.12 μB per formula unit, which counts the spin outside the spheres too.", "This is the lowest state found from eight collinear starts. The list's distances and energies, per Cr, are from rougher runs with fewer k-points, on the structure relaxed from parallel spins. With the full k-points, and relaxed only where that promised a gain, this state lies 3.8 meV per Cr below parallel spins. Relaxing this order promised next to no gain, so its structure is the one to which the parallel start relaxed.", "The electrons with a U may settle in several states, and this is the lowest that a search found in this cell.", "The crystal comes out as a metal with its U, which suits insulators: a U favours moments, and an order of charges or orbitals that would open a gap can be missed."]}}